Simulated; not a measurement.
{"formula": "CuNi2Ge4O12", "space_group": "P-1", "property": "magnetic ordering temperature, exchange couplings and magnons", "method": {"name": "r²SCAN+U (U = 3 eV on Cu and 2.4 eV on Ni) fit to collinear orders' energies, with a classical Monte Carlo", "program": "The DFT code and UppASD 6.0.2", "known_error": "On oxides and fluorides with a U it was mostly too low, and came within a quarter of the measured ordering temperature for 7 of 9 in our first test but only 1 of 11 in a second, where it gave 0.1 to 2 times the measured one, and it was far too high for a ferromagnetic iodide."}, "notes": ["The couplings are from the energies of collinear orders, with the relaxed crystal held. 35 runs were made, in cells of up to 38 atoms. The k-meshes have 48 to 96 points.", "The Curie–Weiss temperature is much rougher than an ordering temperature, and can have the wrong sign where couplings compete.", "With a U the couplings and magnons may still be too strong. Classical spins order too low, which can hide that in the temperature.", "The remaining notes are on the crystal's structure and ground state.", "In our tests on ten oxides and oxychlorides of divalent Cu, the gap in r²SCAN with a U missed measured ones by 0.4 eV on average, and was from 1.0 too narrow to 0.4 too wide.", "r²SCAN+U can choose the wrong magnetic order, or give one to a crystal that really has none.", "Where Cu is beyond divalent, the gap and the moments can be false: r²SCAN with a U gave both to LaCuO₃, whose films are paramagnetic metals (Wang et al., arXiv:2504.07369, 2025)."], "caution": "Some of these results are doubtful; see the notes after them.", "values": {"neel_temperature_K": null}, "structure": {"cell": {"a": 4.616, "b": 7.15, "c": 7.04, "alpha": 109.66, "beta": 99.87, "gamma": 91.91}, "sites": [["Cu", "1a", 0, 0, 0], ["Ni", "2i", 0.0333, 0.4255, 0.1753], ["Ge", "2i", 0.398, 0.7634, 0.6201], ["Ge", "2i", 0.4612, 0.2333, 0.8216], ["O", "2i", 0.1917, 0.5482, 0.6185], ["O", "2i", 0.2118, 0.3977, 0.9326], ["O", "2i", 0.245, 0.215, 0.2388], ["O", "2i", 0.2594, -0.0011, 0.6771], ["O", "2i", 0.2729, 0.8063, 0.9921], ["O", "2i", 0.3604, 0.6823, 0.3442]], "relaxed_in": "r²SCAN+U (U = 3 eV on Cu and 2.4 eV on Ni)", "starting_structure": "a calculated one from the Open Quantum Materials Database"}, "ground_state": {"method": "r²SCAN+U", "program": "dft", "energy_above_hull_meV_per_atom": 155, "magnetic_order": "antiferromagnetic"}, "notes_on_the_results": {"notes": ["The fit is too poor for any of the figures below to be given as a value. Such a misfit comes from couplings of more than two spins, from orbitals that are filled differently in different orders, or from longer couplings than could be fitted.", "They are fitted to E = −Σ J e·e over pairs of unit vectors, so a positive J favours parallel spins. There are 7 couplings, out to 5.3 Å, which take in those of longer bonds. Of the couplings, 5 are too small to tell from none, and taken as none. The fit misses the energies by 36 meV per spin, where those energies span 190 meV per spin. The spins are Cu 0.6 and Ni 1.2 μB, as their shares of the net moment when all are parallel.", "The chief couplings in meV, each with the first atom's number of such neighbours: Ni–Ni +98.7 (1 at 2.98 Å), +58.1 (1 at 4.40 Å).", "All of one atom's couplings add up to: Cu 0.00, Ni +157 meV.", "In the model this order is stable against every small turn, so no spiral, canting or other order lies lower.", "In a classical Monte Carlo (UppASD) it orders at 11 K, against 607 K in mean field. Its couplings of over a twentieth of the strongest join the spins only into chains. The Monte Carlo's figure then rests on what little holds the order together, and on the shape of the sample that was simulated, so it isn't given as a value. Whether and where the real crystal orders would also depend on quantum fluctuations and on the anisotropy, which is left out. The Curie–Weiss temperature is +541 K for these classical spins.", "Magnons, by UppASD's linear spin-wave theory without anisotropy: their band is 521 meV wide, and a softer mode lies below the long waves, so no speed is given for them.", "With the same couplings, quantum spins that all had one S would have mean-field and Curie–Weiss temperatures (S + 1)/S times as large as these classical ones. But the model's moments differ in size, and if the real spins do too, no such factor holds."]}, "run_times": {"this_property": ["r²SCAN+U single point, 35 runs (spin-polarised): from 17 s (19 atoms, 96 k-points) to 3.4 min (38 atoms, 48 k-points) on 16 vCPUs, summing to 23 min.", "UppASD, classical Heisenberg Monte Carlo temperature scan with the model's ground state and spin waves (6 spins and 4 couplings per cell, supercells of some thousands of spins): 38 s on 16 vCPUs (AMD EPYC).", "Together these used 6.4 vCPU-hours."]}}